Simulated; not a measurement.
{"formula": "HgZnS2", "space_group": "P-4m2", "property": "point defect", "of": {"defect": "S vacancy"}, "method": {"name": "DD-RSH-CAM supercell at one k-point, with the atoms held where r²SCAN left them after a search in PBEsol, and corrected for its size", "program": "VASP 6.6.1, with our DFT code for the band gap and the permittivities, and pydefect 0.10.1 for the correction", "known_error": "Seven anion vacancies' levels were 0.2 eV from measured ones on average."}, "notes": ["Charges from +2 to 0 were calculated, in a supercell of 48 atoms whose images lie 10.6 Å apart. There, at one mean-value k-point, away from Γ, VASP relaxed seven defect structures with PBEsol, and then, with r²SCAN, the best at each charge that the defect held. A relaxation stops, often at its first step in the second functional, once it is predicted to gain under 4 meV more in the first or 8 meV in the second, and that gain is counted. One that runs out of steps may have up to 50 meV left. The size correction (after Kumagai and Oba) uses a static permittivity of 11.9 to 17.4 by axis."], "caution": "Some of these results are doubtful; see the notes after them.", "values": {"host_band_gap_eV": 1.91, "stable_charges": [2, 0], "further_charges_may_be_stable": true, "transition_levels": [{"charges": "+2/0", "above_valence_band_eV": 1.03, "below_conduction_band_eV": 0.89}]}, "structure": {"cell": {"a": 3.963, "c": 5.744}, "sites": [["Hg", "1a", 0, 0, 0], ["Zn", "1c", 0.5, 0.5, 0.5], ["S", "2g", 0, 0.5, 0.28]], "relaxed_in": "r²SCAN", "starting_structure": "a calculated one from the Open Quantum Materials Database"}, "ground_state": {"method": "r²SCAN", "program": "our DFT code", "energy_above_hull_meV_per_atom": 34, "magnetic_order": "none"}, "notes_on_the_results": {"notes": ["VASP then ran DD-RSH-CAM on three of the defect's structures and on the perfect cell, with the atoms held. Those are the states that were stable in r²SCAN or might become so, and the hybrid hasn't tested any other charge. The valence-band top is the perfect cell's highest level, moved by r²SCAN's step from its k-point to the true top, and the gap of 1.9 eV is DD-RSH-CAM's by our DFT code. These values leave out spin–orbit coupling, which narrows the ground state's gap by 0.02 eV. DD-RSH-CAM's share of exact exchange falls from 100% at short range to 14% at long range, which is the inverse of the crystal's electronic permittivity, and is half way between at 0.4 Å.", "As the Fermi level rises through the gap, the defect's charge goes from +2 to 0. (+2/0) lies 1.03 eV above the valence-band top and 0.89 eV below the conduction-band bottom. It takes more than one electron at once (negative U), and there the charge +1 lies 0.70 eV higher. No negative state was found to be stable in the gap.", "Counting from the valence-band top, the study from r²SCAN's energies, in HSE06's gap of 1.5 eV, has (+2/0) at 0.67 eV. That puts (+2/0) 0.86 eV below HSE06's conduction-band bottom.", "At a charge of +2, its 2 nearest Zn (at first 2.35 Å away) move about 0.65 Å outwards, and its 2 nearest Hg (at first 2.55 Å away) move about 0.55 Å outwards. At a charge of 0, its 2 nearest Zn (at first 2.35 Å away) move about 0.55 Å outwards, and its 2 nearest Hg (at first 2.55 Å away) move about 0.75 Å inwards.", "No run was made at a negative charge, since the search stops where PBEsol shows no level of the defect's own for more electrons, so such a state isn't ruled out.", "The remaining notes are on the crystal's structure and ground state.", "Learned potentials relaxed some other structures of this formula and put them higher, and DFT didn't calculate them, so one may still be lower.", "Without spin–orbit coupling, a narrow gap in r²SCAN of a compound of Sb, Te, Hg or Tl can be too wide as well as too narrow."]}, "run_times": {"this_property": ["Our DFT code, r²SCAN DFPT permittivity and Born charges with their ground state (4 atoms, 256 k-points, 864-point k-mesh for the density and further k-points of its own for the field's response): 61 s on 4 vCPUs (AMD EPYC).", "Our DFT code, RPA@r²SCAN dielectric matrix at one q-point with its ground state (4 atoms, 4 k-points, 810 empty bands, 150 eV screening cutoff): 9 s on 4 vCPUs (AMD EPYC).", "Our DFT code, DD-RSH-CAM single point (4 atoms, 245 k-points): 29 s on 16 vCPUs (AMD EPYC).", "Our DFT code, DD-RSH-CAM's screened stand-in single point with band energies (4 atoms, 245 k-points, bands at 2 k-points): 43 s on 16 vCPUs (AMD EPYC).", "Our DFT code, r²SCAN single point (4 atoms, 96 k-points): 6 s on 4 vCPUs (AMD EPYC).", "Our DFT code, HSE06 single point with band energies (4 atoms, 245 k-points, bands at 2 k-points): 23 s on 16 vCPUs (AMD EPYC).", "Our DFT code, r²SCAN single point with band energies (4 atoms, 216 k-points, bands at 4 k-points): 6 s on 4 vCPUs (AMD EPYC).", "Our DFT code, r²SCAN DFPT Γ-point phonons, permittivity and Born charges with their ground state (4 atoms, 256 k-points, 864-point k-mesh for the density and further k-points of its own for the field's response): 69 s on 4 vCPUs (AMD EPYC).", "pydefect, finite-size charge corrections, 10 runs: 2 to 4 s each on 4 vCPUs (AMD EPYC), summing to 22 s.", "Its runs, timed or not, include those on the perfect crystal, and the semilocal search for the defect's structures."]}}